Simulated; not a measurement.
{"formula": "BaAg2SnSe4", "space_group": "Ama2", "property": "Bader charges", "method": {"name": "r²SCAN+rVV10, with Bader's analysis of the density", "program": "our DFT code", "known_error": "In our tests on over 100 crystals, our DFT code's and VASP's mean charges of an element differed by 0.01 e in the median, and by about 0.3 e at most, in perchlorates, where our DFT code's match a calculation with all the electrons."}, "notes": ["A Bader charge is not an oxidation state: in a salt it's usually smaller, and in an alloy it also counts how the atoms share the space.", "Our own script averages the atoms' charges, and gives any maximum of the density on a bond between two like atoms of a non-metal or metalloid to those atoms.", "The values leave out spin–orbit coupling.", "The remaining notes are on the crystal's structure and ground state.", "r²SCAN+rVV10 puts Cu's and Ag's filled d levels too high, so such a compound's gap is typically 0.6 to 1.1 eV too narrow, and can close."], "values": {"mean_charges_e": {"Ag": 0.28, "Ba": 1.5, "Sn": 1.27, "Se": -0.83}, "mean_basin_volumes_Å3": {"Ag": 22.7, "Ba": 28.0, "Sn": 21.2, "Se": 33.1}}, "structure": {"cell": {"a": 11.717, "b": 11.24, "c": 6.947}, "sites": [["Ag", "8c", 0.1302, 0.2054, 0], ["Ba", "4a", 0, 0, 0.4171], ["Sn", "4b", 0.25, 0.355, 0.5006], ["Se", "4b", 0.25, 0.0475, 0.1976], ["Se", "4b", 0.25, 0.4063, 0.1479], ["Se", "8c", 0.0767, 0.2493, 0.6412]], "relaxed_in": "r²SCAN+rVV10", "starting_structure": "a calculated one from the Open Quantum Materials Database"}, "ground_state": {"method": "r²SCAN+rVV10", "program": "our DFT code", "energy_above_hull_meV_per_atom": 12, "magnetic_order": "none"}, "notes_on_the_results": {"notes": ["The remaining notes are on the crystal's structure and ground state.", "The crystal lies 12 meV per atom above another structure of this formula, a measured one (COD 4000566) in space group I222."]}, "run_times": {"this_property": ["Our DFT code, r²SCAN+rVV10 single point with Bader charges (16 atoms, 108 k-points): 32 s on 16 vCPUs (AMD EPYC)."]}}